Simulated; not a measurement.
{"formula": "C10H18CdN4O8", "space_group": "C2/m", "property": "spin–orbit splittings at the band edges", "method": {"name": "r²SCAN with spin–orbit coupling", "program": "dft", "known_error": "In our tests on 11 semiconductors with no atom heavier than tellurium, r²SCAN's split-off energies were typically 5% under the measured ones (in Carrier and Wei, arXiv:cond-mat/0403409), while its gaps are usually too narrow, and its spin splittings have had only one test against measurement (Sakano et al., arXiv:1205.3005)."}, "notes": ["The bands, and so the gap, were made self-consistent with spin–orbit coupling, with no atom moved.", "The crystal has an inversion, which with time reversal keeps every level twofold, so no band's spins are split.", "Coordinates of k are in the reciprocal axes of the conventional cell.", "The remaining notes are on the crystal's structure and ground state.", "In a crystal of molecules, the gap in r²SCAN+rVV10 was typically 35 to 45% narrower than by G₀W₀ in our tests."], "structure": {"cell": {"a": 15.171, "b": 7.017, "c": 7.296, "beta": 111.88}, "sites": [["N", "4i", 0.1376, 0, 0.2799], ["N", "4i", 0.2277, 0, 0.2834], ["H", "4i", 0.0838, 0, 0.5048], ["H", "4i", 0.2389, 0, 0.1521], ["H", "4i", 0.4083, 0, 0.3693], ["H", "8j", 0.0699, 0.3755, 0.4062], ["H", "8j", 0.0878, 0.3288, 0.932], ["H", "8j", 0.1268, 0.1556, 0.8502], ["Cd", "2a", 0, 0, 0], ["C", "4i", 0.1463, 0, 0.4676], ["C", "4i", 0.2426, 0, 0.5934], ["C", "4i", 0.2828, 0, 0.8092], ["C", "4i", 0.2931, 0, 0.4673], ["C", "4i", 0.3958, 0, 0.5068], ["O", "4i", 0.2256, 0, 0.9008], ["O", "4i", 0.3721, 0, 0.8955], ["O", "8j", 0.0677, 0.2146, 0.8469]], "relaxed_in": "r²SCAN+rVV10", "starting_structure": "a measured one from the Crystallography Open Database"}, "values": {"r²SCAN_gap_without_the_coupling_eV": 4.55, "r²SCAN_gap_with_the_coupling_eV": 4.55, "valence_top_at": "zone-boundary point k = (1, 0, 0)", "conduction_bottom_at": "near k = (0.04, 0.46, −0.5)", "valence_spin_splitting_meV": 0, "valence_spin_splitting_coefficient_α_eV_Å": 0, "conduction_spin_splitting_meV": 0, "conduction_spin_splitting_coefficient_α_eV_Å": 0}, "ground_state": {"method": "r²SCAN+rVV10", "program": "dft", "energy_above_hull_meV_per_atom": 132, "magnetic_order": "none"}, "notes_on_the_results": {"notes": ["Without the coupling, neither edge is a threefold level that lies clear of the other bands, so no split-off energy is given.", "The remaining notes are on the crystal's structure and ground state.", "The crystal's relaxation began in space group P-1 with 41 atoms in the primitive cell, and ended within 0.03 Å of the higher symmetry of space group C2/m."]}, "run_times": {"this_property": ["r²SCAN single point, 2 runs (41 atoms): 12 s (120 k-points) and 13 s (36 k-points) on 16 vCPUs (Intel Xeon).", "r²SCAN single point with band energies, 3 runs (41 atoms, 36 k-points): from 9 s (bands at 15 k-points) to 22 s (bands at 125 k-points) on 16 vCPUs (Intel Xeon), summing to 48 s.", "r²SCAN+SOC single point with band energies (41 atoms, 36 k-points, with a search for the band edges over many further k-points): 44 s on 16 vCPUs (Intel Xeon).", "Together these used 31 vCPU-minutes."]}}